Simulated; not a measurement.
{"material": "amorphous B₂O₃ on InP", "family": "amorphous insulators on silicon, germanium and other cubic channels", "design": {"channel": "InP", "host": "B", "guest": null, "share": 0.3, "nitrogen": 0}, "what": "one periodic stack of amorphous B₂O₃ and InP(001), with two interfaces", "formula": "In48B72O120P40", "method": "A stack is periodic, with two abrupt interfaces on InP(001), and has no native oxide, interlayer, hydrogen or fixed charge. Both of the channel's faces end in In. The insulator has just enough extra anions to take the electrons of the faces' cut bonds. The insulator was melted and quenched between the faces by the learned potential PET-MAD, with every mass set to 25 u, under restraints that keep the channel whole, its back bonds free of anions, the anions apart and the film unpolarised. Then r²SCAN relaxed it for up to about eight steps at one k-point, with the channel's inner planes held, and lined up the two sides by the potentials at their atoms. The insulator's edges are medians over 6 cells of the glass alone, which PET-MAD quenched and r²SCAN relaxed. They are from PBE0 with 1/ε∞ of exact exchange, in one snapshot of PET-MAD's zero-point and 300 K vibrations. The channel's edges are HSE06's at r²SCAN's lattice, with the valence edge raised as spin–orbit coupling raises r²SCAN's. The code is our DFT code, but for the channel's lattice and spin–orbit shift and the glass's ε∞, which are VASP's.", "check_against_measurements": {"summary": "This method failed its check, against internal photoemission from one group on 12 channels and photoemission from seven groups on silicon. Between channels, a change in the insulator's conduction edge over the channel's valence edge was 0.68 eV off (root mean square), where 0.5 was allowed and predicting no change gives 0.70. A change of insulator was 0.69 eV off for electrons, against 0.64, and 0.87 for holes, against 0.92. Without silica, both were about twice as far off as predicting no change. Against internal photoemission, the conduction edges of insulators other than silica lay 0.5 eV too low on silicon, on average, and 0.5 eV too high on germanium. Barriers for holes were 0.7 eV too high on average, and Al₂O₃'s and HfO₂'s on silicon 0.9 to 2.3 eV too high. Nine of the alloy channels weren't compared, SiGe among them. The channel's gap, which the barrier for electrons subtracts, is unchecked, as are the density, the permittivity and the bonds.", "properties": {}}, "caveats": ["The potential feels no long-range field, and it sets where the ions near the interface end up, and so the interface's dipole. Melting eight pairs again in r²SCAN moved their mean barriers by up to 0.7 eV, and the standard errors leave that out.", "A stack has a gap if r²SCAN gives it over 0.3 eV at its one k-point. The others are averaged in, and the mean is unsound if they are the majority.", "By our own rule, a cell is partly crystallised if its cations' strongest Bragg peak is over half a perfect crystal's. Glassy ones have 0.15 to 0.4 of it, and some lie between.", "The hybrid's gaps of these glasses can miss those of real films by about 2 eV either way. Silica's is 9.9 eV against a measured 8.9 (Afanas'ev and Stesmans, 2000)."], "this_stack": {"electron_barrier_ev": 5.105, "hole_barrier_ev": 3.949, "r2scan_gap_at_one_k_point_ev": 1.44}, "mean_of_all_stacks": {"electron_barrier_ev": 5.051, "hole_barrier_ev": 4.004, "percent_with_a_gap": 100.0}, "partly_crystallised": false, "strongest_bragg_peak_of_the_cations": 0.112, "mean_atom_of_the_channel_faces": {"bonds_to_insulator_anions": 2.625, "bonds_to_insulator_cations": 0.188, "bonds_along_the_face": 0.0, "share_with_under_four_bonds": 0.0}, "largest_force_left_ev_angstrom": 0.139, "quench_ps": 13.8, "structure_from_learned_potential": {"lattice_angstrom": [[11.81, 0.0, 0.0], [0.0, 11.81, 0.0], [0.0, 0.0, 35.931]], "sites_fractional": [["In", 0.0267, 0.0236, 0.4046], ["In", 0.2856, 0.2348, 0.4113], ["In", 0.0152, 0.522, 0.3972], ["In", 0.2851, 0.7134, 0.4164], ["In", 0.4827, 0.0035, 0.4203], ["In", 0.7391, 0.2279, 0.4058], ["In", 0.5143, 0.5116, 0.415], ["In", 0.7661, 0.7618, 0.4063], ["P", 0.141, 0.3697, 0.3706], ["P", 0.3889, 0.1157, 0.3656], ["P", 0.1488, 0.8676, 0.3749], ["P", 0.3935, 0.6202, 0.3644], ["P", 0.6273, 0.3761, 0.3726], ["P", 0.885, 0.1307, 0.3656], ["P", 0.6241, 0.8859, 0.3731], ["P", 0.8779, 0.6343, 0.3627], ["In", 0.0089, 0.2593, 0.3274], ["In", 0.2517, 0.9973, 0.3285], ["In", 0.0154, 0.765, 0.3283], ["In", 0.2547, 0.502, 0.3278], ["In", 0.5042, 0.2539, 0.3281], ["In", 0.7507, 0.0001, 0.3291], ["In", 0.5098, 0.7602, 0.3287], ["In", 0.748, 0.498, 0.328], ["P", 0.125, 0.125, 0.2876], ["P", 0.375, 0.375, 0.2876], ["P", 0.125, 0.625, 0.2876], ["P", 0.375, 0.875, 0.2876], ["P", 0.625, 0.125, 0.2876], ["P", 0.875, 0.375, 0.2876], ["P", 0.625, 0.625, 0.2876], ["P", 0.875, 0.875, 0.2876], ["In", 0.0, 0.0, 0.2465], ["In", 0.25, 0.25, 0.2465], ["In", 0.0, 0.5, 0.2465], ["In", 0.25, 0.75, 0.2465], ["In", 0.5, 0.0, 0.2465], ["In", 0.75, 0.25, 0.2465], ["In", 0.5, 0.5, 0.2465], ["In", 0.75, 0.75, 0.2465], ["P", 0.125, 0.375, 0.2054], ["P", 0.375, 0.125, 0.2054], ["P", 0.125, 0.875, 0.2054], ["P", 0.375, 0.625, 0.2054], ["P", 0.625, 0.375, 0.2054], ["P", 0.875, 0.125, 0.2054], ["P", 0.625, 0.875, 0.2054], ["P", 0.875, 0.625, 0.2054], ["In", 0.0, 0.25, 0.1643], ["In", 0.25, 0.0, 0.1643], ["In", 0.0, 0.75, 0.1643], ["In", 0.25, 0.5, 0.1643], ["In", 0.5, 0.25, 0.1643], ["In", 0.75, 0.0, 0.1643], ["In", 0.5, 0.75, 0.1643], ["In", 0.75, 0.5, 0.1643], ["P", 0.125, 0.125, 0.1233], ["P", 0.375, 0.375, 0.1233], ["P", 0.125, 0.625, 0.1233], ["P", 0.375, 0.875, 0.1233], ["P", 0.625, 0.125, 0.1233], ["P", 0.875, 0.375, 0.1233], ["P", 0.625, 0.625, 0.1233], ["P", 0.875, 0.875, 0.1233], ["In", 0.0089, 0.9889, 0.0836], ["In", 0.255, 0.2451, 0.0835], ["In", 0.0093, 0.4931, 0.0823], ["In", 0.2521, 0.7442, 0.0785], ["In", 0.5047, 0.9933, 0.0829], ["In", 0.753, 0.2495, 0.0826], ["In", 0.5021, 0.5012, 0.0818], ["In", 0.7501, 0.747, 0.0825], ["P", 0.1388, 0.3683, 0.0409], ["P", 0.3743, 0.1154, 0.0436], ["P", 0.1133, 0.8651, 0.0376], ["P", 0.3829, 0.6155, 0.0368], ["P", 0.6319, 0.3774, 0.0412], ["P", 0.8807, 0.114, 0.0451], ["P", 0.616, 0.8602, 0.0415], ["P", 0.8745, 0.6131, 0.0463], ["In", 0.0094, 0.2327, 0.0067], ["In", 0.2525, 0.989, 0.0022], ["In", 0.9753, 0.7336, 0.9995], ["In", 0.2786, 0.4659, 0.9969], ["In", 0.5123, 0.2363, 0.0085], ["In", 0.7448, 0.9945, 0.0089], ["In", 0.4927, 0.7423, 0.9893], ["In", 0.7566, 0.5012, 0.0003], ["O", 0.514, 0.5229, 0.8306], ["B", 0.3166, 0.9208, 0.8892], ["O", 0.7748, 0.0558, 0.9509], ["B", 0.1355, 0.1879, 0.4706], ["O", 0.1384, 0.3857, 0.5928], ["O", 0.0268, 0.5395, 0.7399], ["O", 0.2566, 0.5498, 0.5911], ["B", 0.326, 0.4635, 0.4522], ["O", 0.561, 0.7687, 0.7637], ["B", 0.6296, 0.2294, 0.5705], ["O", 0.3672, 0.1899, 0.5698], ["B", 0.6526, 0.1514, 0.7796], ["O", 0.0063, 0.3047, 0.635], ["O", 0.2986, 0.2505, 0.7921], ["O", 0.7441, 0.8357, 0.659], ["B", 0.4935, 0.5556, 0.8668], ["O", 0.4035, 0.5825, 0.709], ["O", 0.6224, 0.8982, 0.5343], ["O", 0.6244, 0.1066, 0.432], ["O", 0.1316, 0.1439, 0.4348], ["O", 0.8588, 0.1817, 0.6188], ["B", 0.7069, 0.9018, 0.5606], ["O", 0.8709, 0.3625, 0.5906], ["O", 0.3797, 0.8341, 0.8736], ["O", 0.2441, 0.4411, 0.7991], ["O", 0.2243, 0.4505, 0.4711], ["O", 0.899, 0.0166, 0.7535], ["O", 0.2031, 0.7565, 0.9525], ["O", 0.4076, 0.0967, 0.5132], ["B", 0.9911, 0.8085, 0.667], ["B", 0.3623, 0.9327, 0.7098], ["O", 0.6342, 0.6529, 0.7157], ["B", 0.5755, 0.3345, 0.7531], ["O", 0.9847, 0.1862, 0.9246], ["B", 0.9596, 0.8306, 0.5159], ["B", 0.1755, 0.6448, 0.9579], ["O", 0.3396, 0.3718, 0.5945], ["B", 0.6496, 0.9044, 0.9284], ["O", 0.1695, 0.4077, 0.6563], ["B", 0.6526, 0.3099, 0.6887], ["B", 0.6484, 0.7136, 0.747], ["O", 0.9009, 0.3491, 0.9833], ["O", 0.5739, 0.5611, 0.4776], ["O", 0.3561, 0.8591, 0.9827], ["B", 0.9165, 0.95, 0.5655], ["O", 0.2882, 0.0116, 0.8679], ["B", 0.8059, 0.88, 0.688], ["O", 0.754, 0.9316, 0.717], ["B", 0.192, 0.375, 0.6918], ["O", 0.8643, 0.6385, 0.7208], ["B", 0.7034, 0.103, 0.4614], ["O", 0.9758, 0.3871, 0.9223], ["O", 0.7316, 0.5366, 0.6716], ["O", 0.3465, 0.5964, 0.6473], ["B", 0.5069, 0.626, 0.506], ["O", 0.3108, 0.1847, 0.9476], ["B", 0.1011, 0.2464, 0.7374], ["O", 0.0573, 0.7508, 0.6492], ["O", 0.2939, 0.9748, 0.737], ["B", 0.7983, 0.4475, 0.6804], ["O", 0.1143, 0.5948, 0.7964], ["B", 0.1991, 0.1966, 0.9554], ["B", 0.3837, 0.2421, 0.8179], ["B", 0.2218, 0.3346, 0.7861], ["B", 0.7888, 0.0064, 0.7442], ["O", 0.2514, 0.5592, 0.9515], ["O", 0.0536, 0.2603, 0.4825], ["O", 0.3984, 0.1409, 0.8352], ["O", 0.665, 0.1695, 0.817], ["O", 0.9085, 0.902, 0.423], ["O", 0.7436, 0.1743, 0.8774], ["B", 0.0259, 0.6036, 0.7726], ["O", 0.5393, 0.9118, 0.4735], ["O", 0.0706, 0.6195, 0.9721], ["B", 0.2436, 0.4366, 0.5919], ["O", 0.363, 0.1115, 0.4497], ["B", 0.7177, 0.745, 0.9692], ["B", 0.4989, 0.4228, 0.8122], ["O", 0.5014, 0.9956, 0.6249], ["O", 0.6651, 0.6534, 0.985], ["O", 0.9453, 0.0141, 0.5955], ["O", 0.7723, 0.0102, 0.6301], ["O", 0.2703, 0.5898, 0.7559], ["B", 0.6449, 0.0935, 0.9496], ["B", 0.6599, 0.2319, 0.8966], ["O", 0.8191, 0.4928, 0.9476], ["B", 0.6536, 0.6307, 0.4622], ["B", 0.3222, 0.0523, 0.8346], ["O", 0.57, 0.6561, 0.5396], ["B", 0.4216, 0.7449, 0.8939], ["O", 0.367, 0.5679, 0.4446], ["O", 0.584, 0.996, 0.9341], ["O", 0.849, 0.1019, 0.8265], ["O", 0.9956, 0.8901, 0.5464], ["O", 0.0179, 0.1264, 0.8631], ["B", 0.5435, 0.2314, 0.6366], ["B", 0.913, 0.2814, 0.614], ["O", 0.82, 0.7935, 0.9752], ["B", 0.3251, 0.9553, 0.7737], ["O", 0.0315, 0.4497, 0.4566], ["O", 0.6591, 0.624, 0.4237], ["O", 0.5585, 0.1671, 0.5481], ["O", 0.7854, 0.4672, 0.5433], ["O", 0.3891, 0.8461, 0.4392], ["B", 0.9722, 0.1076, 0.8974], ["B", 0.9372, 0.8342, 0.4519], ["O", 0.1446, 0.1253, 0.9794], ["O", 0.7039, 0.0675, 0.7603], ["O", 0.5782, 0.2211, 0.7614], ["O", 0.543, 0.5827, 0.6619], ["O", 0.7575, 0.3389, 0.6757], ["B", 0.4443, 0.1505, 0.5451], ["O", 0.698, 0.024, 0.4891], ["O", 0.2826, 0.9164, 0.9249], ["O", 0.6324, 0.8055, 0.9485], ["B", 0.8983, 0.4117, 0.9505], ["O", 0.0272, 0.0926, 0.7989], ["O", 0.6182, 0.1092, 0.9886], ["O", 0.4291, 0.2361, 0.6315], ["O", 0.4046, 0.3438, 0.9735], ["B", 0.9991, 0.3598, 0.4815], ["O", 0.788, 0.1801, 0.4585], ["O", 0.4589, 0.7255, 0.487], ["O", 0.9074, 0.4609, 0.6933], ["O", 0.3787, 0.3715, 0.4365], ["B", 0.4723, 0.8311, 0.7535], ["O", 0.5392, 0.4177, 0.7766], ["O", 0.9112, 0.3779, 0.5038], ["B", 0.4616, 0.8209, 0.4691], ["O", 0.6115, 0.3282, 0.8828], ["B", 0.7343, 0.8998, 0.6273], ["B", 0.8152, 0.9925, 0.9206], ["O", 0.6142, 0.3697, 0.7194], ["O", 0.2254, 0.1679, 0.4938], ["O", 0.7178, 0.2823, 0.5537], ["B", 0.3807, 0.2785, 0.9422], ["B", 0.3512, 0.5908, 0.6093], ["O", 0.8073, 0.953, 0.5518], ["O", 0.7164, 0.7094, 0.4807], ["O", 0.144, 0.2917, 0.9413], ["B", 0.6369, 0.5908, 0.6839], ["O", 0.4297, 0.2916, 0.9091], ["B", 0.0354, 0.2908, 0.9272], ["O", 0.1224, 0.3083, 0.769], ["O", 0.3486, 0.9713, 0.6737], ["O", 0.1373, 0.6013, 0.434], ["B", 0.9645, 0.1043, 0.8301], ["B", 0.9353, 0.5475, 0.7165], ["O", 0.9235, 0.8707, 0.6878], ["B", 0.3773, 0.2648, 0.5986], ["B", 0.9832, 0.09, 0.7635], ["B", 0.5081, 0.3663, 0.8948], ["O", 0.4466, 0.6223, 0.5919], ["O", 0.4189, 0.5621, 0.5258], ["O", 0.8563, 0.5643, 0.4888], ["B", 0.7531, 0.1486, 0.8405], ["O", 0.4832, 0.6675, 0.8745], ["O", 0.6299, 0.1974, 0.9309], ["B", 0.3318, 0.1236, 0.486], ["O", 0.2775, 0.0137, 0.8018], ["O", 0.1455, 0.276, 0.704], ["O", 0.4473, 0.8576, 0.7168], ["B", 0.4766, 0.6093, 0.5557], ["O", 0.7468, 0.9088, 0.9072], ["O", 0.9175, 0.0082, 0.9045], ["B", 0.3112, 0.5358, 0.725], ["O", 0.0006, 0.8688, 0.4815], ["O", 0.8848, 0.7449, 0.518], ["O", 0.2643, 0.4349, 0.714], ["O", 0.4824, 0.4783, 0.8947], ["B", 0.6218, 0.944, 0.4999], ["O", 0.0271, 0.1575, 0.7367], ["O", 0.6179, 0.242, 0.6079], ["B", 0.8351, 0.6832, 0.4878], ["B", 0.3071, 0.8173, 0.9474], ["B", 0.1358, 0.5063, 0.4563], ["B", 0.8495, 0.4763, 0.5123], ["B", 0.7906, 0.3678, 0.5635], ["B", 0.4323, 0.5887, 0.6723], ["B", 0.8493, 0.6797, 0.7562], ["O", 0.4019, 0.7432, 0.9319], ["B", 0.4283, 0.9819, 0.6485], ["O", 0.6912, 0.8563, 0.5953], ["B", 0.8599, 0.069, 0.6148], ["O", 0.4079, 0.8778, 0.7813], ["O", 0.5835, 0.2324, 0.6725], ["O", 0.447, 0.3329, 0.8291], ["O", 0.7488, 0.7242, 0.7661], ["B", 0.2091, 0.5411, 0.7836], ["O", 0.8906, 0.7271, 0.4507], ["O", 0.9353, 0.6703, 0.7815], ["B", 0.1009, 0.366, 0.6282]]}, "structure_after_r2scan": {"lattice_angstrom": [[11.81, 0.0, 0.0], [0.0, 11.81, 0.0], [0.0, 0.0, 35.931]], "sites_fractional": [["In", 0.0196, 0.0241, 0.4052], ["In", 0.2685, 0.2396, 0.41], ["In", 0.0025, 0.5245, 0.3997], ["In", 0.2774, 0.714, 0.417], ["In", 0.4668, 0.0145, 0.4186], ["In", 0.7346, 0.2302, 0.4058], ["In", 0.4952, 0.5067, 0.407], ["In", 0.7408, 0.7512, 0.413], ["P", 0.1288, 0.3738, 0.3713], ["P", 0.3756, 0.1211, 0.3644], ["P", 0.1404, 0.8673, 0.3757], ["P", 0.3796, 0.6267, 0.3622], ["P", 0.6245, 0.375, 0.3703], ["P", 0.8785, 0.1302, 0.366], ["P", 0.6164, 0.885, 0.3755], ["P", 0.8636, 0.6381, 0.3664], ["In", 0.0044, 0.2559, 0.3274], ["In", 0.2458, 0.992, 0.3284], ["In", 0.0085, 0.7606, 0.3296], ["In", 0.2481, 0.4979, 0.3274], ["In", 0.5022, 0.2512, 0.3275], ["In", 0.7462, 0.9949, 0.3303], ["In", 0.5097, 0.7607, 0.3287], ["In", 0.7481, 0.4981, 0.3277], ["P", 0.125, 0.125, 0.2876], ["P", 0.375, 0.375, 0.2876], ["P", 0.125, 0.625, 0.2876], ["P", 0.375, 0.875, 0.2876], ["P", 0.625, 0.125, 0.2876], ["P", 0.875, 0.375, 0.2876], ["P", 0.625, 0.625, 0.2876], ["P", 0.875, 0.875, 0.2876], ["In", 0.0, 0.0, 0.2465], ["In", 0.25, 0.25, 0.2465], ["In", 0.0, 0.5, 0.2465], ["In", 0.25, 0.75, 0.2465], ["In", 0.5, 0.0, 0.2465], ["In", 0.75, 0.25, 0.2465], ["In", 0.5, 0.5, 0.2465], ["In", 0.75, 0.75, 0.2465], ["P", 0.125, 0.375, 0.2054], ["P", 0.375, 0.125, 0.2054], ["P", 0.125, 0.875, 0.2054], ["P", 0.375, 0.625, 0.2054], ["P", 0.625, 0.375, 0.2054], ["P", 0.875, 0.125, 0.2054], ["P", 0.625, 0.875, 0.2054], ["P", 0.875, 0.625, 0.2054], ["In", 0.0, 0.25, 0.1643], ["In", 0.25, 0.0, 0.1643], ["In", 0.0, 0.75, 0.1643], ["In", 0.25, 0.5, 0.1643], ["In", 0.5, 0.25, 0.1643], ["In", 0.75, 0.0, 0.1643], ["In", 0.5, 0.75, 0.1643], ["In", 0.75, 0.5, 0.1643], ["P", 0.125, 0.125, 0.1233], ["P", 0.375, 0.375, 0.1233], ["P", 0.125, 0.625, 0.1233], ["P", 0.375, 0.875, 0.1233], ["P", 0.625, 0.125, 0.1233], ["P", 0.875, 0.375, 0.1233], ["P", 0.625, 0.625, 0.1233], ["P", 0.875, 0.875, 0.1233], ["In", 0.0046, 0.994, 0.0833], ["In", 0.252, 0.2476, 0.083], ["In", 0.0049, 0.498, 0.0826], ["In", 0.2476, 0.7495, 0.0789], ["In", 0.4977, 0.0015, 0.0831], ["In", 0.7508, 0.2504, 0.0821], ["In", 0.5027, 0.4991, 0.0829], ["In", 0.7488, 0.7491, 0.0831], ["P", 0.1356, 0.3763, 0.0417], ["P", 0.3698, 0.1194, 0.0415], ["P", 0.1125, 0.8731, 0.0375], ["P", 0.3825, 0.6194, 0.0403], ["P", 0.6311, 0.381, 0.0407], ["P", 0.8779, 0.1175, 0.043], ["P", 0.6214, 0.8748, 0.0442], ["P", 0.8714, 0.6182, 0.0454], ["In", 0.005, 0.2458, 0.0073], ["In", 0.248, 0.9962, 0.9984], ["In", 0.9712, 0.7473, 0.0004], ["In", 0.2765, 0.479, 0.9996], ["In", 0.5087, 0.2427, 0.0073], ["In", 0.7464, 0.9998, 0.0041], ["In", 0.4984, 0.7557, 0.9999], ["In", 0.7538, 0.5079, 0.9992], ["O", 0.4275, 0.5492, 0.8256], ["B", 0.2648, 0.9503, 0.9013], ["O", 0.7552, 0.0742, 0.9435], ["B", 0.1154, 0.2015, 0.4704], ["O", 0.0817, 0.4388, 0.5979], ["O", 0.9649, 0.5514, 0.7486], ["O", 0.2102, 0.5963, 0.5958], ["B", 0.3193, 0.4652, 0.4502], ["O", 0.52, 0.8233, 0.7766], ["B", 0.5933, 0.2662, 0.5741], ["O", 0.3309, 0.2513, 0.5612], ["B", 0.5935, 0.1864, 0.7811], ["O", 0.962, 0.3387, 0.6405], ["O", 0.253, 0.257, 0.7954], ["O", 0.6646, 0.8748, 0.662], ["B", 0.4282, 0.5875, 0.8618], ["O", 0.3418, 0.6263, 0.7156], ["O", 0.5601, 0.9376, 0.5368], ["O", 0.6096, 0.1162, 0.43], ["O", 0.1121, 0.1559, 0.4349], ["O", 0.8206, 0.2079, 0.6246], ["B", 0.6411, 0.9317, 0.564], ["O", 0.8308, 0.3879, 0.5945], ["O", 0.3083, 0.8667, 0.8791], ["O", 0.1925, 0.4448, 0.8006], ["O", 0.2181, 0.4476, 0.4691], ["O", 0.8235, 0.0752, 0.7427], ["O", 0.1899, 0.7613, 0.9582], ["O", 0.391, 0.1267, 0.5133], ["B", 0.914, 0.8075, 0.6816], ["B", 0.3142, 0.9878, 0.7256], ["O", 0.5771, 0.7137, 0.7246], ["B", 0.5137, 0.3647, 0.7523], ["O", 0.9898, 0.1747, 0.9172], ["B", 0.9173, 0.838, 0.5227], ["B", 0.1589, 0.6488, 0.9596], ["O", 0.28, 0.4121, 0.5956], ["B", 0.6281, 0.9152, 0.9284], ["O", 0.1197, 0.4493, 0.6612], ["B", 0.5947, 0.3691, 0.6882], ["B", 0.5983, 0.7592, 0.7584], ["O", 0.8906, 0.3538, 0.9826], ["O", 0.5504, 0.5834, 0.4894], ["O", 0.3525, 0.8483, 0.9888], ["B", 0.8566, 0.96, 0.5702], ["O", 0.2261, 0.0476, 0.8855], ["B", 0.727, 0.9053, 0.6921], ["O", 0.6769, 0.9558, 0.7219], ["B", 0.1553, 0.4025, 0.6935], ["O", 0.812, 0.6687, 0.7326], ["B", 0.6711, 0.1273, 0.4634], ["O", 0.9459, 0.3713, 0.9185], ["O", 0.6829, 0.6069, 0.6799], ["O", 0.2966, 0.6379, 0.6526], ["B", 0.48, 0.6558, 0.5129], ["O", 0.2965, 0.2074, 0.9491], ["B", 0.0666, 0.2595, 0.7322], ["O", 0.9867, 0.7392, 0.6731], ["O", 0.2406, 0.0183, 0.7531], ["B", 0.7407, 0.5084, 0.6822], ["O", 0.0571, 0.592, 0.8051], ["B", 0.184, 0.2089, 0.9564], ["B", 0.3277, 0.2611, 0.8246], ["B", 0.1767, 0.3392, 0.7861], ["B", 0.7146, 0.0409, 0.7448], ["O", 0.2346, 0.5631, 0.9534], ["O", 0.0296, 0.2688, 0.4828], ["O", 0.3305, 0.1723, 0.8488], ["O", 0.6102, 0.2202, 0.8172], ["O", 0.9015, 0.9173, 0.4281], ["O", 0.7009, 0.2055, 0.876], ["B", 0.9655, 0.6051, 0.7831], ["O", 0.5103, 0.9327, 0.473], ["O", 0.0495, 0.6265, 0.9701], ["B", 0.1897, 0.4838, 0.5958], ["O", 0.3444, 0.1225, 0.4496], ["B", 0.7104, 0.7636, 0.9704], ["B", 0.4227, 0.4444, 0.8104], ["O", 0.4644, 0.0421, 0.6441], ["O", 0.6678, 0.6676, 0.986], ["O", 0.8817, 0.0348, 0.598], ["O", 0.7111, 0.0473, 0.6335], ["O", 0.2068, 0.6069, 0.7621], ["B", 0.6271, 0.1048, 0.948], ["B", 0.622, 0.2584, 0.8985], ["O", 0.7979, 0.4857, 0.9451], ["B", 0.6213, 0.6352, 0.4664], ["B", 0.2562, 0.0826, 0.8504], ["O", 0.533, 0.7016, 0.5469], ["B", 0.3636, 0.7717, 0.8925], ["O", 0.3623, 0.5692, 0.4441], ["O", 0.5626, 0.0071, 0.9338], ["O", 0.8002, 0.1705, 0.8192], ["O", 0.9396, 0.895, 0.5552], ["O", 0.9754, 0.1553, 0.8526], ["B", 0.4932, 0.285, 0.6355], ["B", 0.8707, 0.3095, 0.6192], ["O", 0.8103, 0.82, 0.9769], ["B", 0.273, 0.9961, 0.7895], ["O", 0.021, 0.4619, 0.4607], ["O", 0.6254, 0.6109, 0.4284], ["O", 0.5244, 0.1917, 0.5557], ["O", 0.7632, 0.4871, 0.543], ["O", 0.3717, 0.855, 0.4369], ["B", 0.9455, 0.1211, 0.8873], ["B", 0.9188, 0.8496, 0.4575], ["O", 0.1349, 0.1344, 0.9804], ["O", 0.6359, 0.0875, 0.7678], ["O", 0.5258, 0.2507, 0.7588], ["O", 0.4897, 0.6342, 0.6714], ["O", 0.6914, 0.4073, 0.6719], ["B", 0.4143, 0.1892, 0.5448], ["O", 0.6476, 0.064, 0.4942], ["O", 0.2627, 0.9359, 0.9391], ["O", 0.6202, 0.8213, 0.9516], ["B", 0.8785, 0.4059, 0.948], ["O", 0.9646, 0.1118, 0.7891], ["O", 0.6148, 0.1142, 0.988], ["O", 0.383, 0.2716, 0.6256], ["O", 0.3991, 0.3579, 0.976], ["B", 0.9812, 0.3714, 0.4838], ["O", 0.7573, 0.2029, 0.4617], ["O", 0.4311, 0.7459, 0.4885], ["O", 0.8497, 0.5055, 0.6961], ["O", 0.3708, 0.3754, 0.4325], ["B", 0.4319, 0.8888, 0.7676], ["O", 0.4526, 0.437, 0.7737], ["O", 0.8922, 0.3919, 0.5057], ["B", 0.4369, 0.838, 0.469], ["O", 0.578, 0.3604, 0.8879], ["B", 0.6591, 0.9427, 0.631], ["B", 0.786, 0.0088, 0.9125], ["O", 0.57, 0.4116, 0.7231], ["O", 0.2071, 0.1865, 0.4932], ["O", 0.6829, 0.3096, 0.5555], ["B", 0.3622, 0.3039, 0.9439], ["B", 0.3047, 0.6358, 0.6144], ["O", 0.7506, 0.9547, 0.5547], ["O", 0.6938, 0.7251, 0.4756], ["O", 0.1189, 0.2996, 0.9435], ["B", 0.5833, 0.6513, 0.6926], ["O", 0.3898, 0.3383, 0.9098], ["B", 0.0182, 0.2846, 0.9245], ["O", 0.0836, 0.3121, 0.7658], ["O", 0.303, 0.0346, 0.6904], ["O", 0.1308, 0.6035, 0.4347], ["B", 0.9126, 0.1436, 0.8209], ["B", 0.8794, 0.5771, 0.7241], ["O", 0.8425, 0.8842, 0.6933], ["B", 0.3306, 0.3105, 0.5939], ["B", 0.9223, 0.1232, 0.7536], ["B", 0.4741, 0.4056, 0.8954], ["O", 0.4007, 0.671, 0.5979], ["O", 0.3872, 0.5983, 0.533], ["O", 0.8265, 0.5726, 0.4863], ["B", 0.7049, 0.1991, 0.8381], ["O", 0.4029, 0.6987, 0.8663], ["O", 0.5948, 0.2118, 0.9319], ["B", 0.3137, 0.1434, 0.4856], ["O", 0.213, 0.0338, 0.8191], ["O", 0.1244, 0.2929, 0.7015], ["O", 0.403, 0.9161, 0.7314], ["B", 0.4374, 0.6558, 0.5621], ["O", 0.7187, 0.9182, 0.9043], ["O", 0.8783, 0.0277, 0.8913], ["B", 0.2565, 0.565, 0.7304], ["O", 0.9648, 0.8844, 0.4905], ["O", 0.8492, 0.7466, 0.5209], ["O", 0.2236, 0.4607, 0.7174], ["O", 0.4549, 0.5182, 0.8906], ["B", 0.5738, 0.9795, 0.5023], ["O", 0.9836, 0.1799, 0.7276], ["O", 0.5779, 0.2989, 0.6101], ["B", 0.8122, 0.6926, 0.4878], ["B", 0.2969, 0.8177, 0.9538], ["B", 0.1291, 0.5093, 0.4574], ["B", 0.8265, 0.489, 0.5118], ["B", 0.7587, 0.3924, 0.5653], ["B", 0.3771, 0.6345, 0.6794], ["B", 0.7934, 0.6944, 0.7692], ["O", 0.3762, 0.759, 0.9299], ["B", 0.3867, 0.0365, 0.6662], ["O", 0.6116, 0.9031, 0.5994], ["B", 0.8046, 0.0968, 0.6183], ["O", 0.37, 0.9357, 0.7961], ["O", 0.518, 0.2977, 0.6725], ["O", 0.3954, 0.3519, 0.8317], ["O", 0.6953, 0.7444, 0.7793], ["B", 0.1519, 0.547, 0.7887], ["O", 0.8775, 0.74, 0.4541], ["O", 0.8739, 0.6665, 0.7951], ["B", 0.0504, 0.4087, 0.6331]]}, "definitions": "The barrier for holes is the channel's valence edge less the insulator's, and that for electrons is the insulator's conduction edge less the channel's. By our own rule, the glass's valence edge passes over one filled level for every 20 anions, which in oxides usually puts it 0.2 to 0.7 eV under the highest, and with nitrogen can put it further. Its conduction edge passes over up to as many empty levels that are spread over fewer than ten atoms.", "run_times": ["r²SCAN and HSE06 on the channel's crystal in our DFT code (8 atoms): 28 s on 16 vCPUs (AMD EPYC).", "melt, quench and vibrations of the glass with PET-MAD, 6 runs (130 atoms): 1,594 to 1,760 s each on 4 vCPUs (Intel Xeon).", "r²SCAN relaxation of the glass in our DFT code, 6 runs (130 atoms): 505 to 1,236 s each on 16 vCPUs (AMD EPYC, Intel Xeon).", "levels of the glass in our DFT code, once with HSE06 and twice with dielectric-dependent PBE0, 6 runs (130 atoms): 222 to 370 s each on 16 vCPUs (AMD EPYC, Intel Xeon).", "melt and quench of the insulator on the channel with PET-MAD, 10 runs (280 atoms): 940 to 2,915 s each on 16 vCPUs (AMD EPYC, Intel Xeon).", "r²SCAN relaxation of the stack in our DFT code, 10 runs (280 atoms): 222 to 887 s each on 16 vCPUs (AMD EPYC, Intel Xeon)."]}